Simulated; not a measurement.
{"fragment": "chd", "formula": "C6H8", "covered_by": "CO*, 8 in the cell, or 7.9 a nm²", "abbreviations": {"chd": "1,3-cyclohexadiene, C6H8"}, "face": "Ru(0001)", "about": "Part of a network of reactions for the thermal atomic layer deposition of Ru on itself. The slab was cut from the crystal at rev-vdW-DF2's lattice (a = 2.711, c = 4.276 Å), and is 6.4 Å thick, with its lowest 50% of atoms held. In rev-vdW-DF2's tests of this slab with Cl, CO and an adatom, a finer k-mesh than the energies' moved an energy of adsorption by up to 0.01 eV (0.5%), a wider cell (where the site was the same) by 0.01 eV (0.6%), and more held layers by 0.07 eV (3.3%), where the percentages are of those energies' mean size.", "method": "Plane-wave PAW DFT in our DFT code. rev-vdW-DF2 made the structures and vibrations, from starts that learned potentials proposed, and r²SCAN+rVV10, optB88-vdW and RPBE are single points on those structures. optB88-vdW is close kin to rev-vdW-DF2, so their agreement shows little. RPBE has no dispersion, so it binds large fragments too weakly, to the slab and to each other. A star marks what is adsorbed. Energies are electronic, with no zero-point energy unless they say so. PET-MAD ran with D3 dispersion. The slab is Ru64, with its lowest 32 atoms held, in a cell of 1.02 nm² by 25 Å, with a dipole correction. Its k-mesh is 2×2 shifted for structures and 3×3 shifted for energies, which are extrapolated from a Gaussian smearing of 0.2 eV. Each energy had a search for lower electronic states. rev-vdW-DF2's also tested for a magnet, and the other methods have spin only where it found one. In a bond or a structure the slab's atoms are marked (s) and the layer's (l), and z is from the slab's highest atom under the layer alone. Atoms count as bonded within 1.22 times the sum of their covalent radii plus 0.1 Å, and hollows of different stacking aren't told apart. Wavenumbers are with the slab held still, so by the reduced mass the stretch of a bond to one of its atoms is too low, by up to about half where that atom is much the lighter. The layer is held still too, so the stretch of a heavy atom's bond to one of its light atoms can be several times too low. The layer's copies are spectators, and whatever the equation names is added to them. Every structure has that same count, which stay whole on the slab but are arranged anew, and its energy is taken against the layer alone, as its own search arranged it, which needn't be the lowest way. What is added can squeeze the spectators into the rest of a small cell, which can cost more than on a wide face at this coverage. Only a metal atom that is added, bare or in a complex, may bond to spectators, and not if one of its ligands is their like. Any other bond to one counts as another species, and so as another step. Whether such a layer would form, or last at a process's temperature, isn't tested here.", "the_layer_alone_in_rev-vdW-DF2": {"copies_by_their_bonds": {"C to 1 Ru": 8}}, "known_errors": ["Against 9 binding energies of H, O and small molecules on Ru, Rh and Ir, derived from measurements, the mean absolute error was 0.33 eV (29% of the mean size) in rev-vdW-DF2, 0.49 (43%) in r²SCAN+rVV10, 0.33 (29%) in optB88-vdW and 0.29 (25%) in RPBE. In rev-vdW-DF2, all of them were too strong. RPBE's error is mostly that of NH₃ and two alkanes, which it binds too weakly or not at all. In rev-vdW-DF2, 7 differences between them of over 0.2 eV (0.61 on average) were 25% off, and 100% had the right sign. So rev-vdW-DF2 missed our pass mark (0.2 eV and 25%, with differences under 50% off and 85% right in sign). Trends between faces are barely tested. No measured case had a halogen, a precursor or a large ligand, or was on Mo or a compound.", "That check is of clean faces. Among spectators only two values were checked, water's binding among O on Ru and CO's barrier to burning among O on Rh (with 0.44 of a layer, against the measured 0.5), and the mean absolute error was 0.18 eV (20% of the mean size) in rev-vdW-DF2, 0.33 (37%) in r²SCAN+rVV10, 0.18 (21%) in optB88-vdW and 0.27 (30%) in RPBE. These are too few for a pass.", "A lower arrangement may exist. A fragment that is no step's reactant has seldom had such a start.", "Of 161 random states and tops on covered faces, a search twice as long from another seed found one lower by over 0.1 eV for 29 (18%), by 1.12 eV at most, and only a higher one for 25. It found one for 1 of the 2 that had none.", "In 14 random cases with no spin in the narrower cells, VASP's r²SCAN+rVV10 gave the saddles' heights over their two ends within 0.008 eV of this program's on average (1.0% of their mean size), and 0.04 eV at worst."], "search": "The learned potential PET-MAD relaxed 72 starts, and then 32 changes to the lowest. Some were set aside, as it broke up (4 starts). Another learned potential relaxed the lowest again. DFT relaxed 5 of the proposed structures.", "reaction": "chd(g) → chd*", "its_energy_eV": {"covered": {"rev-vdW-DF2": -1.83, "r²SCAN+rVV10": -2.11, "optB88-vdW": -1.39, "RPBE": 1.46, "range": "3.57 eV, 210% of their mean size (0.72 eV without RPBE)", "signs": "differ, but only by RPBE's"}, "clean": {"rev-vdW-DF2": -2.48, "r²SCAN+rVV10": -2.89, "optB88-vdW": -2.29, "RPBE": -0.72}}, "rise_from_the_clean_face_eV": {"rev-vdW-DF2": 0.64, "r²SCAN+rVV10": 0.78, "optB88-vdW": 0.9, "RPBE": 2.18, "range": "1.54 eV, 137% of their mean size (0.26 eV without RPBE)", "signs": "agree"}, "in_rev-vdW-DF2": {"bonded": "C to 1 Ru (×5); H to 1 Ru", "bonded_on_the_clean_face": "C to 1 Ru (×3); C to 2 Ru; H to 1 Ru", "bonds_to_the_slab_Å": {"C1–Ru(s)": [2.44], "C3–Ru(s)": [2.14], "C5–Ru(s)": [2.45], "C7–Ru(s)": [2.4], "H9–Ru(s)": [1.81], "C13–Ru(s)": [2.23]}, "own_bonds_Å": {"C1–C3": 1.44, "C3–C5": 1.44, "C5–C7": 1.49, "C7–H9": 1.21, "C7–C10": 1.51, "C1–C13": 1.43, "C10–C13": 1.51}, "bader_charge_e": -0.02, "bader_charges_e": {"C1": -0.14, "C3": -0.11, "C5": -0.16, "C7": -0.06, "C10": 0.05, "C13": -0.11}, "work_function_eV": {"the_layer_alone": 6.34, "with_it": 5.83}, "wavenumbers_cm-1": "119 138 179 229 243 269 368 397 522 534 562 689 788 806 823 846 891 913 958 969 1007 1066 1095 1137 1143 1170 1239 1283 1320 1346 1380 1386 1430 1590 1763 2887 2939 2987 3045 3058 3099 3173", "to_the_nearest_spectators_Å": ["H12–O(l) 2.11", "H14–O(l) 2.16", "H8–O(l) 2.23"], "structure_Å": "C1 0.00 0.00 1.97; H2 -0.96 0.51 2.16; C3 0.00 -1.44 2.04; H4 -0.83 -1.92 2.55; C5 1.25 -2.15 1.96; H6 1.21 -3.20 2.26; C7 2.50 -1.44 2.36; H8 3.13 -2.11 2.97; H9 3.35 -1.19 1.54; C10 2.25 -0.08 2.98; H11 1.85 -0.24 4.00; H12 3.19 0.47 3.11; C13 1.21 0.71 2.22; H14 1.10 1.74 2.55; Ru(s) 1.19 0.77 -0.01; Ru(s) -0.16 -1.58 -0.09; Ru(s) 2.55 -1.58 -0.04; O(l) 3.92 2.39 2.63; O(l) 1.25 3.89 2.60; O(l) 5.09 -3.09 2.54"}, "run_times": ["a search for a fragment's layers with the learned potential PET-MAD (104 atoms): 2,716 s on 16 vCPUs (AMD EPYC).", "anneals by molecular dynamics, and relaxations with a learned potential, and not DFT (80 atoms): 136 s on one shared H100.", "relaxations with a learned potential, and not DFT, 2 runs (80 to 94 atoms): 2 s each on one shared H100.", "rev-vdW-DF2 relaxation of a slab in our DFT code, 9 runs (80 to 94 atoms): 74 to 225 s each on 16 vCPUs (AMD EPYC).", "rev-vdW-DF2 single point on a slab in our DFT code, with a search for lower electronic states, 5 runs (80 to 94 atoms): 51 to 588 s each on 16 vCPUs (AMD EPYC, Intel Xeon).", "a search for a fragment's poses with the learned potential PET-MAD (78 atoms): 195 s on 16 vCPUs (AMD EPYC).", "a search for a fragment's poses among spectators with the learned potential PET-MAD (94 atoms): 372 s on 16 vCPUs (Intel Xeon).", "r²SCAN+rVV10 single point on a slab in our DFT code, with a search for lower electronic states, 2 runs (80 to 94 atoms): 183 to 245 s each on 16 vCPUs (AMD EPYC).", "optB88-vdW single point on a slab in our DFT code, with a search for lower electronic states, 2 runs (80 to 94 atoms): 61 to 90 s each on 16 vCPUs (AMD EPYC).", "RPBE single point on a slab in our DFT code, with a search for lower electronic states, 2 runs (80 to 94 atoms): 46 to 66 s each on 16 vCPUs (AMD EPYC).", "rev-vdW-DF2 force constants of an adsorbate by finite differences in our DFT code, 3 runs (94 atoms): 608 to 816 s each on 16 vCPUs (AMD EPYC, Intel Xeon)."]}